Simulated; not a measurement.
{"material": "amorphous Ga₀.₆Sr₀.₄O₁.₃ on GaN", "family": "amorphous insulators on GaN and silicon carbide", "design": {"channel": "GaN", "host": "Ga", "guest": "Sr", "share": 0.4, "nitrogen": 0}, "what": "one periodic stack of amorphous Ga₀.₆Sr₀.₄O₁.₃ and GaN(0001), with two interfaces", "formula": "Ga150Sr20H18N120O74", "method": "Quenched from the melt with the learned potential PET-MAD, and partly relaxed in r²SCAN with the channel's inner planes held. The barriers use this stack's line-up, HSE06 edges for the channel, and dielectric-dependent PBE0 edges for the vibrating glass. The channel is two mirrored halves, whose backs are capped with hydrogen and face each other across a gap.", "check_against_measurements": {"summary": "Barriers for holes were compared with 18 photoemission values from three groups, mostly of simple oxides on GaN. A change of insulator within one group's values was 0.63 eV off, against 1.03 eV for predicting no change, but among the metal oxides alone it was hardly better than predicting no change. Barriers for electrons failed the same check (1.6 eV off, no better than no change), and oxynitrides, the interface's own dipole and the other properties are unchecked.", "properties": {"barrier for holes": {"bar": "missed, with an error in a change of 0.63 eV, where 0.5 was allowed and predicting no change gives 1.03", "least_change_taken_as_resolved": "0.65 eV"}}, "failed": {"barrier for electrons": "an error in a change of 1.63 eV, against a bar of 0.50 and 1.60 for predicting no change"}}, "known_limit": "Against 12 measured cases on GaN and SiC, ten of this method's conduction edges were within about 0.8 eV, as often high as low. MgO's was about 3 eV too low, and that of an oxide of Al and Ti 1.5 eV too high. So a change in the barrier for electrons between insulators was no better than predicting none.", "caveats": ["By our own rule, a cell is partly crystallised if its cations' strongest Bragg peak is over half a perfect crystal's. Glassy ones have 0.15 to 0.4 of it, and some lie between.", "The hybrid's gaps of these glasses can miss those of real films by about 2 eV either way. Silica's is 9.9 eV against a measured 8.9 (Afanas'ev and Stesmans, 2000), and MgO's barriers on GaN are 2.3 eV for holes and 0.1 for electrons, against a measured 1.2 and 2.8 (Supardan and colleagues, 2019)."], "against_photoemission": "This very pair wasn't compared. In the check's Ga₂O₃ on GaN, the insulator's conduction edge over the channel's valence edge is 0.38 eV below one group's measured value, and the barrier for holes is within 0.1 eV of one group's measured value. This design may miss by another amount.", "quench_ps": 13.8, "partly_crystallised": false, "strongest_bragg_peak_of_the_cations": 0.256, "barriers_ev": {"electrons": 0.674, "holes": 1.183}, "r2scan_gap_at_one_k_point_ev": 2.04, "largest_force_left_ev_angstrom": 0.099, "structure_from_learned_potential": {"lattice_angstrom": [[9.567, 5.524, 0.0], [-9.567, 5.524, 0.0], [0.0, 0.0, 47.675]], "sites_fractional": [["Ga", 0.0109, 0.5064, 0.589], ["Ga", 0.1744, 0.8359, 0.5887], ["Ga", 0.0124, 0.0107, 0.5851], ["Ga", 0.1698, 0.3389, 0.5898], ["Ga", 0.3368, 0.6726, 0.5881], ["Ga", 0.342, 0.1736, 0.589], ["Ga", 0.5002, 0.5096, 0.5856], ["Ga", 0.6775, 0.8408, 0.5872], ["Ga", 0.5067, 0.0034, 0.5915], ["Ga", 0.6753, 0.3476, 0.5889], ["Ga", 0.8427, 0.674, 0.5867], ["Ga", 0.8352, 0.1698, 0.5915], ["N", 0.1732, 0.6728, 0.574], ["N", 0.3424, 0.0054, 0.5757], ["N", 0.1781, 0.1774, 0.5746], ["N", 0.333, 0.5049, 0.5742], ["N", 0.5081, 0.8391, 0.5758], ["N", 0.5058, 0.3422, 0.5754], ["N", 0.6746, 0.6729, 0.5741], ["N", 0.8421, 0.0088, 0.5746], ["N", 0.6698, 0.1748, 0.5772], ["N", 0.8433, 0.5078, 0.5751], ["N", 0.008, 0.8392, 0.5744], ["N", 0.9999, 0.3337, 0.5758], ["Ga", 0.1672, 0.6674, 0.5338], ["Ga", 0.335, 0.0006, 0.5348], ["Ga", 0.1692, 0.1695, 0.5339], ["Ga", 0.3322, 0.5003, 0.5338], ["Ga", 0.5005, 0.8344, 0.5345], ["Ga", 0.5006, 0.3337, 0.5342], ["Ga", 0.668, 0.668, 0.5334], ["Ga", 0.8344, 0.0022, 0.5339], ["Ga", 0.667, 0.1672, 0.5354], ["Ga", 0.8349, 0.5006, 0.5341], ["Ga", 0.0015, 0.8339, 0.5336], ["Ga", 0.9995, 0.3329, 0.5349], ["N", 0.0, 0.5, 0.5206], ["N", 0.1667, 0.8333, 0.5206], ["N", 0.0, 0.0, 0.5206], ["N", 0.1667, 0.3333, 0.5206], ["N", 0.3333, 0.6667, 0.5206], ["N", 0.3333, 0.1667, 0.5206], ["N", 0.5, 0.5, 0.5206], ["N", 0.6667, 0.8333, 0.5206], ["N", 0.5, 0.0, 0.5206], ["N", 0.6667, 0.3333, 0.5206], ["N", 0.8333, 0.6667, 0.5206], ["N", 0.8333, 0.1667, 0.5206], ["Ga", 0.0, 0.5, 0.4796], ["Ga", 0.1667, 0.8333, 0.4796], ["Ga", 0.0, 0.0, 0.4796], ["Ga", 0.1667, 0.3333, 0.4796], ["Ga", 0.3333, 0.6667, 0.4796], ["Ga", 0.3333, 0.1667, 0.4796], ["Ga", 0.5, 0.5, 0.4796], ["Ga", 0.6667, 0.8333, 0.4796], ["Ga", 0.5, 0.0, 0.4796], ["Ga", 0.6667, 0.3333, 0.4796], ["Ga", 0.8333, 0.6667, 0.4796], ["Ga", 0.8333, 0.1667, 0.4796], ["N", 0.1667, 0.6667, 0.4661], ["N", 0.3333, 1.0, 0.4661], ["N", 0.1667, 0.1667, 0.4661], ["N", 0.3333, 0.5, 0.4661], ["N", 0.5, 0.8333, 0.4661], ["N", 0.5, 0.3333, 0.4661], ["N", 0.6667, 0.6667, 0.4661], ["N", 0.8333, 1.0, 0.4661], ["N", 0.6667, 0.1667, 0.4661], ["N", 0.8333, 0.5, 0.4661], ["N", 0.0, 0.8333, 0.4661], ["N", 1.0, 0.3333, 0.4661], ["Ga", 0.1667, 0.6667, 0.4251], ["Ga", 0.3333, 1.0, 0.4251], ["Ga", 0.1667, 0.1667, 0.4251], ["Ga", 0.3333, 0.5, 0.4251], ["Ga", 0.5, 0.8333, 0.4251], ["Ga", 0.5, 0.3333, 0.4251], ["Ga", 0.6667, 0.6667, 0.4251], ["Ga", 0.8333, 1.0, 0.4251], ["Ga", 0.6667, 0.1667, 0.4251], ["Ga", 0.8333, 0.5, 0.4251], ["Ga", 0.0, 0.8333, 0.4251], ["Ga", 1.0, 0.3333, 0.4251], ["N", 0.0, 0.5, 0.4117], ["N", 0.1667, 0.8333, 0.4117], ["N", 0.0, 0.0, 0.4117], ["N", 0.1667, 0.3333, 0.4117], ["N", 0.3333, 0.6667, 0.4117], ["N", 0.3333, 0.1667, 0.4117], ["N", 0.5, 0.5, 0.4117], ["N", 0.6667, 0.8333, 0.4117], ["N", 0.5, 0.0, 0.4117], ["N", 0.6667, 0.3333, 0.4117], ["N", 0.8333, 0.6667, 0.4117], ["N", 0.8333, 0.1667, 0.4117], ["Ga", 0.0, 0.5, 0.3706], ["Ga", 0.1667, 0.8333, 0.3706], ["Ga", 0.0, 0.0, 0.3706], ["Ga", 0.1667, 0.3333, 0.3706], ["Ga", 0.3333, 0.6667, 0.3706], ["Ga", 0.3333, 0.1667, 0.3706], ["Ga", 0.5, 0.5, 0.3706], ["Ga", 0.6667, 0.8333, 0.3706], ["Ga", 0.5, 0.0, 0.3706], ["Ga", 0.6667, 0.3333, 0.3706], ["Ga", 0.8333, 0.6667, 0.3706], ["Ga", 0.8333, 0.1667, 0.3706], ["N", 0.1667, 0.6667, 0.3572], ["N", 0.3333, 1.0, 0.3572], ["N", 0.1667, 0.1667, 0.3572], ["N", 0.3333, 0.5, 0.3572], ["N", 0.5, 0.8333, 0.3572], ["N", 0.5, 0.3333, 0.3572], ["N", 0.6667, 0.6667, 0.3572], ["N", 0.8333, 1.0, 0.3572], ["N", 0.6667, 0.1667, 0.3572], ["N", 0.8333, 0.5, 0.3572], ["N", 0.0, 0.8333, 0.3572], ["N", 1.0, 0.3333, 0.3572], ["H", 0.3333, 1.0, 0.3358], ["H", 0.1667, 0.1667, 0.3358], ["H", 0.3333, 0.5, 0.3358], ["H", 0.5, 0.8333, 0.3358], ["H", 0.6667, 0.6667, 0.3358], ["H", 0.6667, 0.1667, 0.3358], ["H", 0.8333, 0.5, 0.3358], ["H", 0.0, 0.8333, 0.3358], ["H", 1.0, 0.3333, 0.3358], ["Ga", 0.9866, 0.485, 0.9957], ["Ga", 0.166, 0.8231, 0.998], ["Ga", 0.0037, 0.0002, 0.0008], ["Ga", 0.1656, 0.3319, 0.0028], ["Ga", 0.3312, 0.6541, 0.0021], ["Ga", 0.3227, 0.1581, 0.0001], ["Ga", 0.4979, 0.4901, 0.002], ["Ga", 0.6621, 0.8335, 0.9983], ["Ga", 0.4943, 0.9927, 0.9991], ["Ga", 0.6622, 0.3295, 0.9983], ["Ga", 0.8335, 0.6701, 0.9983], ["Ga", 0.8351, 0.1637, 0.0084], ["N", 0.1588, 0.6521, 0.0121], ["N", 0.3292, 0.994, 0.0128], ["N", 0.1636, 0.1643, 0.015], ["N", 0.3346, 0.4934, 0.0156], ["N", 0.4965, 0.8286, 0.0137], ["N", 0.4952, 0.3218, 0.0142], ["N", 0.6639, 0.6661, 0.0123], ["N", 0.8332, 0.9948, 0.0144], ["N", 0.6646, 0.162, 0.0123], ["N", 0.8271, 0.4988, 0.0118], ["N", 0.0033, 0.8319, 0.0127], ["N", 0.998, 0.3318, 0.0153], ["Ga", 0.1648, 0.6645, 0.0534], ["Ga", 0.3322, 0.9988, 0.0538], ["Ga", 0.1667, 0.1664, 0.0552], ["Ga", 0.3343, 0.4999, 0.0556], ["Ga", 0.5002, 0.8331, 0.0543], ["Ga", 0.4994, 0.3314, 0.0546], ["Ga", 0.667, 0.667, 0.0537], ["Ga", 0.8335, 0.9973, 0.0555], ["Ga", 0.6641, 0.1664, 0.0547], ["Ga", 0.8329, 0.5002, 0.0531], ["Ga", 0.0009, 0.8326, 0.0538], ["Ga", 0.0017, 0.3361, 0.0557], ["N", 0.0, 0.5, 0.0679], ["N", 0.1667, 0.8333, 0.0679], ["N", 0.0, 0.0, 0.0679], ["N", 0.1667, 0.3333, 0.0679], ["N", 0.3333, 0.6667, 0.0679], ["N", 0.3333, 0.1667, 0.0679], ["N", 0.5, 0.5, 0.0679], ["N", 0.6667, 0.8333, 0.0679], ["N", 0.5, 0.0, 0.0679], ["N", 0.6667, 0.3333, 0.0679], ["N", 0.8333, 0.6667, 0.0679], ["N", 0.8333, 0.1667, 0.0679], ["Ga", 0.0, 0.5, 0.109], ["Ga", 0.1667, 0.8333, 0.109], ["Ga", 0.0, 0.0, 0.109], ["Ga", 0.1667, 0.3333, 0.109], ["Ga", 0.3333, 0.6667, 0.109], ["Ga", 0.3333, 0.1667, 0.109], ["Ga", 0.5, 0.5, 0.109], ["Ga", 0.6667, 0.8333, 0.109], ["Ga", 0.5, 0.0, 0.109], ["Ga", 0.6667, 0.3333, 0.109], ["Ga", 0.8333, 0.6667, 0.109], ["Ga", 0.8333, 0.1667, 0.109], ["N", 0.1667, 0.6667, 0.1224], ["N", 0.3333, 1.0, 0.1224], ["N", 0.1667, 0.1667, 0.1224], ["N", 0.3333, 0.5, 0.1224], ["N", 0.5, 0.8333, 0.1224], ["N", 0.5, 0.3333, 0.1224], ["N", 0.6667, 0.6667, 0.1224], ["N", 0.8333, 1.0, 0.1224], ["N", 0.6667, 0.1667, 0.1224], ["N", 0.8333, 0.5, 0.1224], ["N", 0.0, 0.8333, 0.1224], ["N", 1.0, 0.3333, 0.1224], ["Ga", 0.1667, 0.6667, 0.1634], ["Ga", 0.3333, 1.0, 0.1634], ["Ga", 0.1667, 0.1667, 0.1634], ["Ga", 0.3333, 0.5, 0.1634], ["Ga", 0.5, 0.8333, 0.1634], ["Ga", 0.5, 0.3333, 0.1634], ["Ga", 0.6667, 0.6667, 0.1634], ["Ga", 0.8333, 1.0, 0.1634], ["Ga", 0.6667, 0.1667, 0.1634], ["Ga", 0.8333, 0.5, 0.1634], ["Ga", 0.0, 0.8333, 0.1634], ["Ga", 1.0, 0.3333, 0.1634], ["N", 0.0, 0.5, 0.1769], ["N", 0.1667, 0.8333, 0.1769], ["N", 0.0, 0.0, 0.1769], ["N", 0.1667, 0.3333, 0.1769], ["N", 0.3333, 0.6667, 0.1769], ["N", 0.3333, 0.1667, 0.1769], ["N", 0.5, 0.5, 0.1769], ["N", 0.6667, 0.8333, 0.1769], ["N", 0.5, 0.0, 0.1769], ["N", 0.6667, 0.3333, 0.1769], ["N", 0.8333, 0.6667, 0.1769], ["N", 0.8333, 0.1667, 0.1769], ["Ga", 0.0, 0.5, 0.2179], ["Ga", 0.1667, 0.8333, 0.2179], ["Ga", 0.0, 0.0, 0.2179], ["Ga", 0.1667, 0.3333, 0.2179], ["Ga", 0.3333, 0.6667, 0.2179], ["Ga", 0.3333, 0.1667, 0.2179], ["Ga", 0.5, 0.5, 0.2179], ["Ga", 0.6667, 0.8333, 0.2179], ["Ga", 0.5, 0.0, 0.2179], ["Ga", 0.6667, 0.3333, 0.2179], ["Ga", 0.8333, 0.6667, 0.2179], ["Ga", 0.8333, 0.1667, 0.2179], ["N", 0.1667, 0.6667, 0.2313], ["N", 0.3333, 1.0, 0.2313], ["N", 0.1667, 0.1667, 0.2313], ["N", 0.3333, 0.5, 0.2313], ["N", 0.5, 0.8333, 0.2313], ["N", 0.5, 0.3333, 0.2313], ["N", 0.6667, 0.6667, 0.2313], ["N", 0.8333, 1.0, 0.2313], ["N", 0.6667, 0.1667, 0.2313], ["N", 0.8333, 0.5, 0.2313], ["N", 0.0, 0.8333, 0.2313], ["N", 1.0, 0.3333, 0.2313], ["H", 0.3333, 1.0, 0.2527], ["H", 0.1667, 0.1667, 0.2527], ["H", 0.3333, 0.5, 0.2527], ["H", 0.5, 0.8333, 0.2527], ["H", 0.6667, 0.6667, 0.2527], ["H", 0.6667, 0.1667, 0.2527], ["H", 0.8333, 0.5, 0.2527], ["H", 0.0, 0.8333, 0.2527], ["H", 1.0, 0.3333, 0.2527], ["Ga", 0.8947, 0.4625, 0.873], ["O", 0.3255, 0.5454, 0.6728], ["O", 0.7683, 0.2972, 0.8908], ["O", 0.4897, 0.3043, 0.9096], ["O", 0.4046, 0.7334, 0.7808], ["Sr", 0.4918, 0.611, 0.8283], ["O", 0.6633, 0.72, 0.787], ["Sr", 0.7088, 0.5205, 0.9272], ["O", 0.9826, 0.9109, 0.7303], ["O", 0.245, 0.0297, 0.8263], ["Ga", 0.2454, 0.556, 0.7748], ["Ga", 0.3063, 0.0643, 0.8636], ["O", 0.6886, 0.9016, 0.7412], ["Sr", 0.5845, 0.3443, 0.8306], ["Sr", 0.21, 0.2586, 0.819], ["O", 0.165, 0.3507, 0.9654], ["Ga", 0.1906, 0.0044, 0.6402], ["O", 0.0446, 0.4301, 0.6777], ["O", 0.2242, 0.4988, 0.8135], ["O", 0.7465, 0.4811, 0.7646], ["O", 0.4865, 0.1489, 0.7874], ["O", 0.0065, 0.7986, 0.7898], ["O", 0.837, 0.6859, 0.6274], ["O", 0.9039, 0.6112, 0.8944], ["O", 0.4838, 0.4511, 0.9639], ["O", 0.2385, 0.4272, 0.7476], ["O", 0.4535, 0.2579, 0.7332], ["Ga", 0.1714, 0.4957, 0.6468], ["Ga", 0.5894, 0.8283, 0.7729], ["Ga", 0.1138, 0.1994, 0.9428], ["Sr", 0.0917, 0.7821, 0.7436], ["O", 0.8681, 0.8683, 0.9095], ["O", 0.5415, 0.6018, 0.9165], ["Ga", 0.1327, 0.2322, 0.7426], ["Sr", 0.0008, 0.1973, 0.6627], ["O", 0.6808, 0.6753, 0.8579], ["Ga", 0.6258, 0.5521, 0.7701], ["O", 0.6971, 0.8861, 0.961], ["O", 0.205, 0.1656, 0.7704], ["Sr", 0.396, 0.4241, 0.7048], ["O", 0.6157, 0.5699, 0.7319], ["Ga", 0.6743, 0.986, 0.65], ["O", 0.6348, 0.5615, 0.6758], ["Ga", 0.3502, 0.804, 0.9489], ["O", 0.1558, 0.7238, 0.8248], ["Ga", 0.8078, 0.121, 0.8202], ["O", 0.345, 0.1636, 0.6278], ["O", 0.689, 0.1731, 0.7418], ["Sr", 0.8993, 0.5242, 0.6635], ["Ga", 0.4541, 0.2755, 0.9469], ["O", 0.6207, 0.2953, 0.9604], ["Ga", 0.3633, 0.3344, 0.8895], ["O", 0.9625, 0.1087, 0.8179], ["Ga", 0.0714, 0.0013, 0.6989], ["Sr", 0.5467, 0.1954, 0.6554], ["O", 0.8236, 0.5175, 0.8432], ["Ga", 0.199, 0.6031, 0.8427], ["O", 0.3331, 0.6694, 0.6268], ["O", 0.2189, 0.1488, 0.8804], ["O", 0.4072, 0.388, 0.8529], ["O", 0.0089, 0.0189, 0.9617], ["Ga", 0.4006, 0.5268, 0.941], ["Sr", 0.0767, 0.8359, 0.9182], ["O", 0.8126, 0.1452, 0.6299], ["O", 0.9257, 0.4151, 0.9609], ["Sr", 0.7201, 0.7792, 0.7027], ["Ga", 0.8404, 0.8693, 0.9469], ["O", 0.6498, 0.9976, 0.7945], ["Ga", 0.6564, 0.5378, 0.6398], ["O", 0.5115, 0.5473, 0.624], ["O", 0.2861, 0.1533, 0.9612], ["O", 0.9888, 0.8515, 0.8546], ["O", 0.4968, 0.1227, 0.8538], ["Sr", 0.6333, 0.8014, 0.8924], ["Ga", 0.6414, 0.1279, 0.8744], ["O", 0.7431, 0.0618, 0.8556], ["O", 0.7882, 0.2697, 0.8063], ["Sr", 0.4003, 0.9225, 0.8154], ["O", 0.4914, 0.9738, 0.9608], ["Ga", 0.088, 0.8513, 0.8241], ["O", 0.6866, 0.3969, 0.6274], ["O", 0.0389, 0.5244, 0.6264], ["O", 0.5538, 0.9799, 0.8992], ["O", 0.1867, 0.8007, 0.9603], ["Sr", 0.938, 0.5385, 0.798], ["Ga", 0.4681, 0.6542, 0.6487], ["Sr", 0.9179, 0.9498, 0.7761], ["O", 0.9146, 0.9314, 0.6742], ["O", 0.6905, 0.3471, 0.6996], ["O", 0.2572, 0.9054, 0.883], ["O", 0.1823, 0.8456, 0.627], ["Ga", 0.8718, 0.8614, 0.6392], ["O", 0.5215, 0.9936, 0.6308], ["Ga", 0.8419, 0.6792, 0.8631], ["O", 0.7696, 0.0824, 0.6867], ["Sr", 0.9847, 0.4137, 0.7252], ["Sr", 0.9661, 0.0605, 0.8753], ["O", 0.1065, 0.5828, 0.7616], ["Sr", 0.7282, 0.1571, 0.9393], ["Ga", 0.3766, 0.8401, 0.8866], ["O", 0.9224, 0.6026, 0.7135], ["O", 0.0336, 0.0089, 0.6244], ["O", 0.4702, 0.0383, 0.6953], ["Ga", 0.3997, 0.237, 0.7693], ["O", 0.3579, 0.646, 0.9634], ["O", 0.8469, 0.7117, 0.9603], ["Ga", 0.738, 0.4988, 0.7236], ["O", 0.3848, 0.7378, 0.8553], ["O", 0.3023, 0.715, 0.915], ["Ga", 0.6573, 0.1669, 0.7794], ["O", 0.4744, 0.4087, 0.7902], ["Sr", 0.337, 0.8377, 0.6659], ["Ga", 0.5558, 0.184, 0.718], ["O", 0.9733, 0.1857, 0.9198], ["O", 0.5594, 0.8164, 0.6696], ["O", 0.0691, 0.4825, 0.8682], ["O", 0.1676, 0.3458, 0.6279], ["O", 0.9433, 0.1763, 0.7442], ["O", 0.2702, 0.3713, 0.9182], ["O", 0.7124, 0.8573, 0.6261], ["Ga", 0.7715, 0.0756, 0.7247], ["O", 0.1546, 0.1952, 0.7053], ["Sr", 0.0911, 0.4534, 0.9239], ["O", 0.1892, 0.9681, 0.6778]]}, "structure_after_r2scan": {"lattice_angstrom": [[9.567, 5.524, 0.0], [-9.567, 5.524, 0.0], [0.0, 0.0, 47.675]], "sites_fractional": [["Ga", 0.0088, 0.5042, 0.5883], ["Ga", 0.1718, 0.8326, 0.5894], ["Ga", 0.0106, 0.0087, 0.5856], ["Ga", 0.1678, 0.3375, 0.5905], ["Ga", 0.3373, 0.6712, 0.5884], ["Ga", 0.3399, 0.1703, 0.5908], ["Ga", 0.4969, 0.5053, 0.5851], ["Ga", 0.6732, 0.8377, 0.5861], ["Ga", 0.5043, 0.002, 0.5911], ["Ga", 0.6734, 0.3466, 0.5887], ["Ga", 0.8405, 0.6739, 0.5865], ["Ga", 0.8333, 0.1678, 0.5905], ["N", 0.1733, 0.6719, 0.5742], ["N", 0.3386, 0.0025, 0.5763], ["N", 0.1773, 0.176, 0.5755], ["N", 0.3301, 0.5026, 0.5741], ["N", 0.5058, 0.8383, 0.5752], ["N", 0.5022, 0.3375, 0.5756], ["N", 0.6718, 0.6701, 0.5737], ["N", 0.8405, 0.0061, 0.5745], ["N", 0.6682, 0.1738, 0.5768], ["N", 0.8415, 0.5075, 0.575], ["N", 0.0074, 0.838, 0.5745], ["N", 0.9988, 0.3317, 0.5755], ["Ga", 0.1676, 0.6676, 0.534], ["Ga", 0.3343, 0.0003, 0.5352], ["Ga", 0.1696, 0.1696, 0.5344], ["Ga", 0.3313, 0.5, 0.5338], ["Ga", 0.4999, 0.8341, 0.5343], ["Ga", 0.4998, 0.3326, 0.5343], ["Ga", 0.6676, 0.6673, 0.5332], ["Ga", 0.8345, 0.0018, 0.5338], ["Ga", 0.6667, 0.1673, 0.5352], ["Ga", 0.8347, 0.5006, 0.534], ["Ga", 0.0016, 0.8337, 0.5337], ["Ga", 0.9996, 0.3325, 0.5348], ["N", 0.0, 0.5, 0.5206], ["N", 0.1667, 0.8333, 0.5206], ["N", 0.0, 0.0, 0.5206], ["N", 0.1667, 0.3333, 0.5206], ["N", 0.3333, 0.6667, 0.5206], ["N", 0.3333, 0.1667, 0.5206], ["N", 0.5, 0.5, 0.5206], ["N", 0.6667, 0.8333, 0.5206], ["N", 0.5, 0.0, 0.5206], ["N", 0.6667, 0.3333, 0.5206], ["N", 0.8333, 0.6667, 0.5206], ["N", 0.8333, 0.1667, 0.5206], ["Ga", 0.0, 0.5, 0.4796], ["Ga", 0.1667, 0.8333, 0.4796], ["Ga", 0.0, 0.0, 0.4796], ["Ga", 0.1667, 0.3333, 0.4796], ["Ga", 0.3333, 0.6667, 0.4796], ["Ga", 0.3333, 0.1667, 0.4796], ["Ga", 0.5, 0.5, 0.4796], ["Ga", 0.6667, 0.8333, 0.4796], ["Ga", 0.5, 0.0, 0.4796], ["Ga", 0.6667, 0.3333, 0.4796], ["Ga", 0.8333, 0.6667, 0.4796], ["Ga", 0.8333, 0.1667, 0.4796], ["N", 0.1667, 0.6667, 0.4661], ["N", 0.3333, 1.0, 0.4661], ["N", 0.1667, 0.1667, 0.4661], ["N", 0.3333, 0.5, 0.4661], ["N", 0.5, 0.8333, 0.4661], ["N", 0.5, 0.3333, 0.4661], ["N", 0.6667, 0.6667, 0.4661], ["N", 0.8333, 1.0, 0.4661], ["N", 0.6667, 0.1667, 0.4661], ["N", 0.8333, 0.5, 0.4661], ["N", 0.0, 0.8333, 0.4661], ["N", 1.0, 0.3333, 0.4661], ["Ga", 0.1667, 0.6667, 0.4251], ["Ga", 0.3333, 1.0, 0.4251], ["Ga", 0.1667, 0.1667, 0.4251], ["Ga", 0.3333, 0.5, 0.4251], ["Ga", 0.5, 0.8333, 0.4251], ["Ga", 0.5, 0.3333, 0.4251], ["Ga", 0.6667, 0.6667, 0.4251], ["Ga", 0.8333, 1.0, 0.4251], ["Ga", 0.6667, 0.1667, 0.4251], ["Ga", 0.8333, 0.5, 0.4251], ["Ga", 0.0, 0.8333, 0.4251], ["Ga", 1.0, 0.3333, 0.4251], ["N", 0.0, 0.5, 0.4117], ["N", 0.1667, 0.8333, 0.4117], ["N", 0.0, 0.0, 0.4117], ["N", 0.1667, 0.3333, 0.4117], ["N", 0.3333, 0.6667, 0.4117], ["N", 0.3333, 0.1667, 0.4117], ["N", 0.5, 0.5, 0.4117], ["N", 0.6667, 0.8333, 0.4117], ["N", 0.5, 0.0, 0.4117], ["N", 0.6667, 0.3333, 0.4117], ["N", 0.8333, 0.6667, 0.4117], ["N", 0.8333, 0.1667, 0.4117], ["Ga", 0.0, 0.5, 0.3706], ["Ga", 0.1667, 0.8333, 0.3706], ["Ga", 0.0, 0.0, 0.3706], ["Ga", 0.1667, 0.3333, 0.3706], ["Ga", 0.3333, 0.6667, 0.3706], ["Ga", 0.3333, 0.1667, 0.3706], ["Ga", 0.5, 0.5, 0.3706], ["Ga", 0.6667, 0.8333, 0.3706], ["Ga", 0.5, 0.0, 0.3706], ["Ga", 0.6667, 0.3333, 0.3706], ["Ga", 0.8333, 0.6667, 0.3706], ["Ga", 0.8333, 0.1667, 0.3706], ["N", 0.1667, 0.6667, 0.3572], ["N", 0.3333, 1.0, 0.3572], ["N", 0.1667, 0.1667, 0.3572], ["N", 0.3333, 0.5, 0.3572], ["N", 0.5, 0.8333, 0.3572], ["N", 0.5, 0.3333, 0.3572], ["N", 0.6667, 0.6667, 0.3572], ["N", 0.8333, 1.0, 0.3572], ["N", 0.6667, 0.1667, 0.3572], ["N", 0.8333, 0.5, 0.3572], ["N", 0.0, 0.8333, 0.3572], ["N", 1.0, 0.3333, 0.3572], ["H", 0.3333, 1.0, 0.3358], ["H", 0.1667, 0.1667, 0.3358], ["H", 0.3333, 0.5, 0.3358], ["H", 0.5, 0.8333, 0.3358], ["H", 0.6667, 0.6667, 0.3358], ["H", 0.6667, 0.1667, 0.3358], ["H", 0.8333, 0.5, 0.3358], ["H", 0.0, 0.8333, 0.3358], ["H", 1.0, 0.3333, 0.3358], ["Ga", 0.9863, 0.4871, 0.9955], ["Ga", 0.1626, 0.8253, 0.999], ["Ga", 0.0037, 0.0044, 0.0002], ["Ga", 0.165, 0.3322, 0.0029], ["Ga", 0.3276, 0.6554, 0.0014], ["Ga", 0.3242, 0.1569, 0.0011], ["Ga", 0.4946, 0.4903, 0.0011], ["Ga", 0.6573, 0.8302, 0.9985], ["Ga", 0.4904, 0.9909, 0.9989], ["Ga", 0.6609, 0.3329, 0.9976], ["Ga", 0.832, 0.671, 0.998], ["Ga", 0.8326, 0.1652, 0.0073], ["N", 0.157, 0.6537, 0.0124], ["N", 0.328, 0.9922, 0.0139], ["N", 0.1635, 0.1654, 0.015], ["N", 0.333, 0.4956, 0.0151], ["N", 0.4938, 0.8278, 0.0136], ["N", 0.4949, 0.3246, 0.0141], ["N", 0.6614, 0.6643, 0.0122], ["N", 0.83, 0.9952, 0.0135], ["N", 0.6617, 0.163, 0.0115], ["N", 0.8268, 0.5005, 0.0116], ["N", 0.0001, 0.8349, 0.0126], ["N", 0.9971, 0.3318, 0.0149], ["Ga", 0.1646, 0.6645, 0.0535], ["Ga", 0.3322, 0.9985, 0.0543], ["Ga", 0.1665, 0.1663, 0.0552], ["Ga", 0.3342, 0.5002, 0.0553], ["Ga", 0.4994, 0.8327, 0.0543], ["Ga", 0.4995, 0.3322, 0.0544], ["Ga", 0.6664, 0.6663, 0.0536], ["Ga", 0.8331, 0.9975, 0.055], ["Ga", 0.6636, 0.1665, 0.0544], ["Ga", 0.8329, 0.5006, 0.053], ["Ga", 0.0004, 0.8331, 0.0538], ["Ga", 0.0013, 0.3358, 0.0554], ["N", 0.0, 0.5, 0.0679], ["N", 0.1667, 0.8333, 0.0679], ["N", 0.0, 0.0, 0.0679], ["N", 0.1667, 0.3333, 0.0679], ["N", 0.3333, 0.6667, 0.0679], ["N", 0.3333, 0.1667, 0.0679], ["N", 0.5, 0.5, 0.0679], ["N", 0.6667, 0.8333, 0.0679], ["N", 0.5, 0.0, 0.0679], ["N", 0.6667, 0.3333, 0.0679], ["N", 0.8333, 0.6667, 0.0679], ["N", 0.8333, 0.1667, 0.0679], ["Ga", 0.0, 0.5, 0.109], ["Ga", 0.1667, 0.8333, 0.109], ["Ga", 0.0, 0.0, 0.109], ["Ga", 0.1667, 0.3333, 0.109], ["Ga", 0.3333, 0.6667, 0.109], ["Ga", 0.3333, 0.1667, 0.109], ["Ga", 0.5, 0.5, 0.109], ["Ga", 0.6667, 0.8333, 0.109], ["Ga", 0.5, 0.0, 0.109], ["Ga", 0.6667, 0.3333, 0.109], ["Ga", 0.8333, 0.6667, 0.109], ["Ga", 0.8333, 0.1667, 0.109], ["N", 0.1667, 0.6667, 0.1224], ["N", 0.3333, 1.0, 0.1224], ["N", 0.1667, 0.1667, 0.1224], ["N", 0.3333, 0.5, 0.1224], ["N", 0.5, 0.8333, 0.1224], ["N", 0.5, 0.3333, 0.1224], ["N", 0.6667, 0.6667, 0.1224], ["N", 0.8333, 1.0, 0.1224], ["N", 0.6667, 0.1667, 0.1224], ["N", 0.8333, 0.5, 0.1224], ["N", 0.0, 0.8333, 0.1224], ["N", 1.0, 0.3333, 0.1224], ["Ga", 0.1667, 0.6667, 0.1634], ["Ga", 0.3333, 1.0, 0.1634], ["Ga", 0.1667, 0.1667, 0.1634], ["Ga", 0.3333, 0.5, 0.1634], ["Ga", 0.5, 0.8333, 0.1634], ["Ga", 0.5, 0.3333, 0.1634], ["Ga", 0.6667, 0.6667, 0.1634], ["Ga", 0.8333, 1.0, 0.1634], ["Ga", 0.6667, 0.1667, 0.1634], ["Ga", 0.8333, 0.5, 0.1634], ["Ga", 0.0, 0.8333, 0.1634], ["Ga", 1.0, 0.3333, 0.1634], ["N", 0.0, 0.5, 0.1769], ["N", 0.1667, 0.8333, 0.1769], ["N", 0.0, 0.0, 0.1769], ["N", 0.1667, 0.3333, 0.1769], ["N", 0.3333, 0.6667, 0.1769], ["N", 0.3333, 0.1667, 0.1769], ["N", 0.5, 0.5, 0.1769], ["N", 0.6667, 0.8333, 0.1769], ["N", 0.5, 0.0, 0.1769], ["N", 0.6667, 0.3333, 0.1769], ["N", 0.8333, 0.6667, 0.1769], ["N", 0.8333, 0.1667, 0.1769], ["Ga", 0.0, 0.5, 0.2179], ["Ga", 0.1667, 0.8333, 0.2179], ["Ga", 0.0, 0.0, 0.2179], ["Ga", 0.1667, 0.3333, 0.2179], ["Ga", 0.3333, 0.6667, 0.2179], ["Ga", 0.3333, 0.1667, 0.2179], ["Ga", 0.5, 0.5, 0.2179], ["Ga", 0.6667, 0.8333, 0.2179], ["Ga", 0.5, 0.0, 0.2179], ["Ga", 0.6667, 0.3333, 0.2179], ["Ga", 0.8333, 0.6667, 0.2179], ["Ga", 0.8333, 0.1667, 0.2179], ["N", 0.1667, 0.6667, 0.2313], ["N", 0.3333, 1.0, 0.2313], ["N", 0.1667, 0.1667, 0.2313], ["N", 0.3333, 0.5, 0.2313], ["N", 0.5, 0.8333, 0.2313], ["N", 0.5, 0.3333, 0.2313], ["N", 0.6667, 0.6667, 0.2313], ["N", 0.8333, 1.0, 0.2313], ["N", 0.6667, 0.1667, 0.2313], ["N", 0.8333, 0.5, 0.2313], ["N", 0.0, 0.8333, 0.2313], ["N", 1.0, 0.3333, 0.2313], ["H", 0.3333, 1.0, 0.2527], ["H", 0.1667, 0.1667, 0.2527], ["H", 0.3333, 0.5, 0.2527], ["H", 0.5, 0.8333, 0.2527], ["H", 0.6667, 0.6667, 0.2527], ["H", 0.6667, 0.1667, 0.2527], ["H", 0.8333, 0.5, 0.2527], ["H", 0.0, 0.8333, 0.2527], ["H", 1.0, 0.3333, 0.2527], ["Ga", 0.856, 0.472, 0.8708], ["O", 0.3282, 0.5467, 0.6729], ["O", 0.7366, 0.3077, 0.8896], ["O", 0.4584, 0.2987, 0.9094], ["O", 0.3737, 0.7476, 0.7785], ["Sr", 0.475, 0.6334, 0.8308], ["O", 0.6234, 0.7198, 0.785], ["Sr", 0.6749, 0.526, 0.9258], ["O", 0.9462, 0.9113, 0.7291], ["O", 0.2169, 0.0351, 0.8242], ["Ga", 0.2173, 0.5667, 0.7748], ["Ga", 0.2736, 0.0747, 0.8619], ["O", 0.6586, 0.9149, 0.7395], ["Sr", 0.5522, 0.3431, 0.8275], ["Sr", 0.183, 0.273, 0.8208], ["O", 0.1671, 0.3509, 0.9651], ["Ga", 0.1832, 0.9972, 0.6419], ["O", 0.0578, 0.474, 0.6774], ["O", 0.202, 0.5131, 0.8135], ["O", 0.7048, 0.4785, 0.7648], ["O", 0.4535, 0.1511, 0.7869], ["O", 0.9742, 0.8067, 0.7877], ["O", 0.8338, 0.6926, 0.6273], ["O", 0.8713, 0.6176, 0.8936], ["O", 0.4669, 0.4497, 0.9628], ["O", 0.2013, 0.4342, 0.7477], ["O", 0.3843, 0.2261, 0.7337], ["Ga", 0.182, 0.508, 0.646], ["Ga", 0.5587, 0.8367, 0.7711], ["Ga", 0.0716, 0.2034, 0.94], ["Sr", 0.0661, 0.7928, 0.742], ["O", 0.8431, 0.8617, 0.9103], ["O", 0.4606, 0.5537, 0.9115], ["Ga", 0.1071, 0.2422, 0.7413], ["Sr", 0.9822, 0.2228, 0.6641], ["O", 0.6618, 0.7204, 0.8627], ["Ga", 0.5801, 0.5483, 0.7687], ["O", 0.6748, 0.8631, 0.9603], ["O", 0.1603, 0.1681, 0.7711], ["Sr", 0.3893, 0.3996, 0.6981], ["O", 0.5784, 0.5625, 0.7303], ["Ga", 0.6677, 0.98, 0.6479], ["O", 0.6174, 0.595, 0.6712], ["Ga", 0.3291, 0.8025, 0.9488], ["O", 0.1222, 0.7305, 0.8231], ["Ga", 0.7777, 0.1313, 0.8191], ["O", 0.3425, 0.1525, 0.63], ["O", 0.6501, 0.1792, 0.74], ["Sr", 0.9677, 0.6227, 0.6605], ["Ga", 0.4401, 0.2688, 0.9468], ["O", 0.618, 0.3114, 0.9594], ["Ga", 0.3486, 0.3573, 0.8894], ["O", 0.9329, 0.119, 0.8175], ["Ga", 0.0366, 0.0038, 0.6978], ["Sr", 0.5892, 0.202, 0.6572], ["O", 0.7818, 0.532, 0.8423], ["Ga", 0.1683, 0.6144, 0.8415], ["O", 0.3425, 0.6697, 0.6271], ["O", 0.1923, 0.1728, 0.8742], ["O", 0.4003, 0.4111, 0.8526], ["O", 0.9995, 0.0298, 0.9608], ["Ga", 0.3439, 0.4902, 0.9429], ["Sr", 0.0547, 0.8267, 0.9192], ["O", 0.8064, 0.1399, 0.6287], ["O", 0.9261, 0.4166, 0.9608], ["Sr", 0.7034, 0.7829, 0.7052], ["Ga", 0.8337, 0.8724, 0.9477], ["O", 0.6228, 0.006, 0.7931], ["Ga", 0.6551, 0.5363, 0.639], ["O", 0.5036, 0.5337, 0.6231], ["O", 0.2899, 0.1352, 0.9634], ["O", 0.9595, 0.8584, 0.8526], ["O", 0.4643, 0.1266, 0.8528], ["Sr", 0.5892, 0.794, 0.9031], ["Ga", 0.61, 0.1356, 0.8735], ["O", 0.7149, 0.0767, 0.8545], ["O", 0.7545, 0.2782, 0.8051], ["Sr", 0.3704, 0.9276, 0.8142], ["O", 0.4795, 0.9683, 0.9606], ["Ga", 0.0577, 0.8594, 0.8219], ["O", 0.6875, 0.3992, 0.6271], ["O", 0.0382, 0.5221, 0.6254], ["O", 0.5263, 0.9871, 0.8987], ["O", 0.1695, 0.7997, 0.9612], ["Sr", 0.9032, 0.5484, 0.7967], ["Ga", 0.4832, 0.6511, 0.6509], ["Sr", 0.892, 0.9641, 0.7754], ["O", 0.8824, 0.9523, 0.6732], ["O", 0.6164, 0.349, 0.6994], ["O", 0.2282, 0.9205, 0.8829], ["O", 0.1712, 0.8341, 0.6285], ["Ga", 0.8612, 0.8673, 0.6395], ["O", 0.5167, 0.9904, 0.63], ["Ga", 0.8091, 0.695, 0.8637], ["O", 0.7384, 0.1114, 0.6845], ["Sr", 0.9816, 0.4338, 0.7241], ["Sr", 0.9234, 0.0476, 0.8728], ["O", 0.0787, 0.5963, 0.762], ["Sr", 0.7034, 0.1656, 0.9371], ["Ga", 0.3476, 0.8543, 0.8856], ["O", 0.8886, 0.5984, 0.7129], ["O", 0.0287, 0.0028, 0.6247], ["O", 0.4325, 0.0395, 0.6934], ["Ga", 0.3528, 0.2294, 0.7704], ["O", 0.3389, 0.6436, 0.9622], ["O", 0.8397, 0.7124, 0.96], ["Ga", 0.7077, 0.4958, 0.7244], ["O", 0.35, 0.7497, 0.8546], ["O", 0.2726, 0.7256, 0.9139], ["Ga", 0.6255, 0.1735, 0.7779], ["O", 0.4328, 0.4055, 0.7892], ["Sr", 0.3448, 0.8354, 0.6659], ["Ga", 0.5041, 0.1783, 0.7179], ["O", 0.9218, 0.1801, 0.9204], ["O", 0.5589, 0.8236, 0.6703], ["O", 0.0319, 0.4937, 0.8661], ["O", 0.1598, 0.3453, 0.6286], ["O", 0.9153, 0.1875, 0.7402], ["O", 0.2134, 0.3473, 0.916], ["O", 0.6977, 0.8482, 0.625], ["Ga", 0.7393, 0.0885, 0.7225], ["O", 0.1294, 0.1975, 0.7042], ["Sr", 0.0595, 0.4604, 0.9186], ["O", 0.1247, 0.9268, 0.6778]]}, "definitions": "The barrier for holes is the channel's valence edge less the insulator's, and that for electrons is the insulator's conduction edge less the channel's. By our own rule, the glass's valence edge passes over one filled level for every 20 anions, which in oxides usually puts it 0.2 to 0.7 eV under the highest, and with nitrogen can put it further. Its conduction edge passes over up to as many empty levels that are spread over fewer than ten atoms.", "run_times": ["r²SCAN and HSE06 on the channel's crystal (4 atoms): 11 s on 16 vCPUs (Intel Xeon).", "melt, quench and vibrations of the glass with PET-MAD, 6 runs (115 atoms): 1,985 to 2,246 s each on 4 vCPUs (AMD EPYC).", "r²SCAN relaxation of the glass in the DFT code, 6 runs (115 atoms): 296 to 980 s each on 16 vCPUs (AMD EPYC, Intel Xeon).", "levels of the glass in the DFT code, once with HSE06 and twice with dielectric-dependent PBE0, 6 runs (115 atoms): 406 to 691 s each on 16 vCPUs (AMD EPYC, Intel Xeon).", "melt and quench of the insulator on the channel with PET-MAD, 10 runs (292 atoms): 521 to 1,755 s each on 16 vCPUs (AMD EPYC, Intel Xeon).", "r²SCAN relaxation of the stack in the DFT code, 10 runs (382 atoms): 406 to 912 s each on 16 vCPUs (Intel Xeon)."]}